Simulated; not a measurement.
{"film": "amorphous In–Ga–Zn oxide (In:Ga:Zn = 2:2:1)", "defect": "one added H", "method": "Plane-wave PAW DFT in VASP 6.6.1, with the potentials In_d, Ga_d_GW, Zn, O and H, at 450 eV, in a periodic amorphous cell of about 72 metal atoms, made self-consistent at the one k-point (¼, ¼, ¼). Each run begins with a rough one in PBEsol, which in a charged cell gives a BRMIX warning, as it starts from neutral atoms. Every run is a single point at a structure that r²SCAN relaxed in our DFT code, in a cell that a learned potential had quenched. A defect's structure is a minimum from a search about one site. It needn't be the lowest there, nor its charge the stable one. The cell has one defect for about 100 O, and a uniform background cancels any charge. Its O are matched to the perfect film's by the least movement, which also names any vacant site, and a distance from the defect is from the nearest of that site and its H. r²SCAN and LAK are meta-GGAs, and HSE06 is a screened hybrid. A quadrupole coupling, as NMR sees it, is C_Q = eQV_zz/h, where V_zz is the largest principal value in size of the electric field gradient at the nucleus, with the atoms at rest and no spin. η is that tensor's asymmetry, from 0 to 1, and near 1 the sign of C_Q means little. Q is 2.85783 for ²H, −25.58 for ¹⁷O, 772 for ¹¹⁵In, 107 for ⁷¹Ga and 122 for ⁶⁷Zn, in mb (Pyykkö, Mol. Phys. 116, 1328, 2018), the last good to 8%. The cores are frozen, so their polarisation is left out. The atoms described are any H, any hydroxyl's O, the nearest metal to any H on metal and, where electrons are trapped, the nearby metal or pair of metals whose spheres gain most s electrons in r²SCAN. Beside an H, those must also match the metals that hold the electrons in our DFT code. If that leaves no O or no metal, the most changed one is added, which is that within 4 Å whose 1s level the defect moves most, up or down. In, Ga and Zn count as bonded to O within 2.65, 2.35 and 2.5 Å, and to H within 2.45, 2.2 and 2.25, and H to O within 1.3.", "film's_making": "The film is modelled by 8 cubic, periodic and stoichiometric cells of 168 atoms, with no surface and no hydrogen of their own. A learned potential cooled each from a melt, at 10 K/ps from 1,900 to 700 K, at no pressure. r²SCAN relaxed the cells to zero pressure, though a cube keeps a shear stress of about 1 GPa, and aged them: it put a vacancy (neutral, and +2) or a proton at each O, or a hydride beside each metal atom, relaxed, undid that and relaxed again, and kept any form that was over 0.04 eV lower with no O–O or metal–metal bond. A wider search can still find lower ones. A sputtered or ALD film isn't made so, and its structure may differ.", "known_errors": "Against PySCF's r²SCAN with all electrons in 11 small molecules, the gradients at In, Ga and Zn were on average 10 to 12% too small with the usual potentials, and 2 to 4% with semicore ones, which free the next s and p shells. With either they were about 4% too small at O, and 3% too large at H. In four cells of amorphous InGaZnO₄, semicore potentials raised In's by 10%, Ga's by 9% and Zn's by 4%. No value here is corrected for that. In five defects' cells with the usual potentials, a cutoff of 600 eV or four k-points moved an element's in r²SCAN by under 1% on average. No larger cell was tried, and no second code has repeated a film.", "lab_check": "Against seven measured couplings of Zn, Ga and O in crystalline oxides and hydroxides, r²SCAN's median miss was 20%, which misses our bar of 15%, LAK's 20% and HSE06's 18%. r²SCAN's were 20 to 26% too small at three Ga, 43% at the one Zn, and up to 17% too large at three O. With semicore potentials, which we tried afterwards, its median miss was 18%. We found none at In or H, or in a film.", "series": "Quadrupole couplings: added H atoms in amorphous In–Ga–Zn oxide (In:Ga:Zn = 2:2:1)", "cell": {"name": "cell 7, site 162", "atoms_with_no_defect": "In28 Ga28 Zn14 O98", "side_Å": 12.85, "film's_density_g/cm³": 5.88}, "charge": "+1", "hydrogen_is": "a hydroxyl", "atoms_within_4_Å_of_the_defect_or_described_below,_by_their_numbers_in_this_cell,_xyz_in_Å": "H 168: 0.00 0.00 0.00; O 142: -0.39 0.56 0.70; O 162: 1.40 0.32 -1.43; O 155: -1.67 -0.80 -1.25; Ga 36: -0.35 2.38 0.04; O 106: 0.73 -2.32 -0.65; Zn 66: 0.73 0.52 2.41; In 15: -2.56 0.03 0.85; Ga 52: 2.77 0.56 -0.22; In 6: -0.28 0.48 -2.82; O 108: -1.03 2.13 -1.68; Ga 43: -1.06 -2.58 -1.13; O 128: 0.76 -1.36 2.64; Ga 51: 1.96 -1.52 -1.95; O 95: 2.70 0.64 1.70; O 70: 1.34 2.98 0.21; O 86: 3.26 -1.27 -0.42; O 98: -2.46 -1.78 1.79; In 16: -0.68 -2.82 2.03; O 94: -1.73 2.95 1.10; O 105: 0.65 -1.46 -3.39; O 164: 0.20 2.15 3.09; O 133: -3.66 1.22 -0.39", "nuclei": [{"nucleus": "²H of atom 168", "is": "a hydroxyl's H", "neighbours_(and_how_many_O_each_metal_has)": "nearest O at 0.980 and 2.03 Å; its O has Ga at 1.93 Å (4 O), Zn at 2.05 Å (4 O), In at 2.24 Å (6 O)", "C_Q_MHz": {"r²SCAN": 0.25, "LAK": 0.25, "HSE06": 0.252}, "η": {"r²SCAN": 0.02, "LAK": 0.02, "HSE06": 0.02}}, {"nucleus": "¹⁷O of atom 142", "is": "a hydroxyl's O", "neighbours_(and_how_many_O_each_metal_has)": "Ga at 1.93 Å (4 O), Zn at 2.05 Å (4 O), In at 2.24 Å (6 O); H at 0.980 Å", "from_the_defect_Å": 0.98, "in_the_perfect_film": "Ga at 1.83 Å (4 O), Zn at 1.92 Å (4 O), In at 2.07 Å (5 O)", "moved_from_there_Å": 0.08, "in_the_perfect_film_in_r²SCAN": {"C_Q_MHz": 4.32, "η": 0.32}, "C_Q_MHz": {"r²SCAN": -5.01, "LAK": -5.32, "HSE06": -5.0}, "η": {"r²SCAN": 0.33, "LAK": 0.31, "HSE06": 0.33}}, {"nucleus": "⁷¹Ga of atom 36", "is": "the most changed metal within 4 Å", "neighbours": "O at 1.80, 1.83, 1.87 and 1.93 Å; nearest metal Ga at 3.05 Å", "from_the_defect_Å": 2.4, "in_the_perfect_film": "O at 1.82, 1.83, 1.86 and 1.89 Å; nearest metal Zn at 3.07 Å", "moved_from_there_Å": 0.08, "in_the_perfect_film_in_r²SCAN": {"C_Q_MHz": -9.9, "η": 0.61}, "C_Q_MHz": {"r²SCAN": 20.0, "LAK": 20.3, "HSE06": 21.0}, "η": {"r²SCAN": 0.93, "LAK": 0.91, "HSE06": 0.92}}], "other_atoms_within_4_Å": {"columns": "the atom (and its neighbours), its distance from the defect in Å, C_Q in MHz in the perfect film in r²SCAN, the same here in r²SCAN, LAK and HSE06, and η here in r²SCAN", "rows": ["O 162 (InGa2) 2.03 -5.05 -4.91 -4.65 -5.08 0.82", "O 155 (In3Ga) 2.24 -3.22 -2.86 -2.77 -2.93 0.70", "O 106 (InGa2) 2.52 5.19 4.70 4.42 4.86 0.94", "Zn 66 (4 O) 2.58 27.9 -35.2 -35.5 -37.4 0.05", "In 15 (6 O, was 5 O) 2.70 256 -363 -361 -383 0.26", "Ga 52 (4 O) 2.84 25.6 23.2 23.2 23.8 0.56", "In 6 (6 O) 2.87 -134 -154 -151 -162 0.37", "O 108 (InGa2) 2.90 5.12 5.30 4.95 5.48 0.35", "Ga 43 (4 O) 3.01 25.1 24.7 24.8 25.5 0.33", "O 128 (In2Zn) 3.06 3.08 3.29 3.10 3.48 0.75", "Ga 51 (6 O) 3.16 -5.1 -3.1 -3.1 -3.1 0.47", "O 95 (Ga2Zn2) 3.25 -3.18 -2.60 -2.52 -2.70 0.85", "O 70 (Ga3) 3.27 4.76 4.80 4.50 4.97 0.86", "O 86 (InGa2Zn) 3.52 -2.36 -2.44 -2.36 -2.54 0.76", "O 98 (In3) 3.53 4.28 4.43 4.07 4.69 0.11", "In 16 (5 O) 3.54 328 325 321 342 0.65", "O 94 (In2Ga) 3.59 5.05 4.97 4.61 5.21 0.74", "O 105 (In3Ga) 3.75 1.95 -2.05 -1.97 -2.10 0.79", "O 164 (InZn2) 3.77 4.89 4.79 4.46 4.96 0.34", "O 133 (InGaZn) 3.88 4.72 4.80 4.50 4.97 0.48"]}, "run_times": ["r²SCAN ground state, with core levels and field gradients, in VASP, 2 runs (168 to 169 atoms): 500 to 848 s each on 16 vCPUs (AMD EPYC, Intel Xeon).", "LAK ground state, with core levels and field gradients, in VASP (169 atoms): 896 s on 16 vCPUs (Intel Xeon).", "HSE06 ground state, with core levels and field gradients, in VASP (169 atoms): 2,837 s on 16 vCPUs (Intel Xeon)."]}